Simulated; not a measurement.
{"formula": "SnGeSe2", "space_group": "Pmc2_1", "property": "surface energy and band edges", "of": {"face": "(0 1 2)", "terminations": ["Se, with Se at 0.43 Å and SnGe at 0.74 Å beneath it as cut", "Se, with Se at 0.22 Å and Sn at 0.40 Å beneath it as cut"]}, "method": {"name": "r²SCAN+rVV10 on a slab, with HSE06 for the band edges that are marked so", "program": "dft", "known_error": "We haven't tested such a face's values against measurement."}, "notes": ["Layers, chains or molecules can stay where the learned potential left them, with forces under the limit, so the outer atoms' moves are unsure.", "The slab's two sides differ, so its energy and stress are their means, and any pair of numbers is in the order of the terminations.", "The slab is bare and stoichiometric. A learned potential (PET-OMat) chose its cut and starting positions, from which r²SCAN+rVV10 relaxed it, with its middle held. A reconstruction may have been missed.", "The values leave out spin–orbit coupling."], "caution": "The crystal's structure or ground state is in some doubt; see the notes after the results.", "structure": {"cell": {"a": 3.951, "b": 4.58, "c": 11.187}, "sites": [["Sn", "2a", 0, 0.1354, 0], ["Ge", "2b", 0.5, 0.3762, 0.2366], ["Se", "2a", 0, 0.261, 0.7542], ["Se", "2b", 0.5, 0.2692, 0.4585]], "relaxed_in": "r²SCAN+rVV10", "starting_structure": "a calculated one from the Materials Project", "slab": {"atoms": 40, "thickness_A": 17.7, "surface_cell": {"a": 3.95, "b": 14.46, "gamma": 90.0}}}, "values": {"mean_surface_energy_J_per_m2": 0.38, "ionisation_energy_eV": null, "electron_affinity_eV": null, "mean_tensile_surface_stress_averaged_over_directions_N_per_m": 0.1, "outer_atoms_move_out_from_slab_middle_A": [{"Se": -0.02}, {"Se": 0.09}]}, "ground_state": {"method": "r²SCAN+rVV10", "program": "dft", "energy_above_hull_meV_per_atom": 21, "magnetic_order": "none"}, "notes_on_the_results": {"notes": ["Once relaxed, the slab seems to have an electric field inside, which tilts its levels from one face to the other. So its levels are unreliable, and aren't given as values.", "Relaxing forms new Ge–Se bonds of 2.57 Å in place of severed ones.", "The cut breaks 1.8 Ge–Se (2.53 Å) and 1.8 Sn–Se (2.81 Å) bonds per nm², besides 8.8 Sn–Se (3.37 to 3.40 Å) and 3.5 Sn–Ge (3.48 Å) contacts, for the two new faces together.", "The remaining notes are on the crystal's structure and ground state.", "At its size, the gap in r²SCAN+rVV10 is typically 20 to 40% too narrow, by our tests, and can be under half the real one."]}, "run_times": {"this_property": ["The learned potential PET-OMat, first guess at the structure, which DFT may not use (8 atoms): 9 s on 4 vCPUs (Intel Xeon).", "The learned potential PET-OMat, screening and relaxations of candidate slabs, 4 runs (at most 128 atoms): from 43 s (1 face) to 2.5 min (12 faces) on 16 vCPUs (AMD EPYC), summing to 5.7 min.", "r²SCAN+rVV10 single point, 11 runs: from 11 s (16 atoms, 56 k-points, cell with vacuum) to 84 s (40 atoms, 56 k-points, cell with vacuum) on 16 vCPUs (AMD EPYC), summing to 6.2 min.", "r²SCAN+rVV10 single point (24 atoms, 10 k-points, cell with vacuum): 53 s on 4 vCPUs (AMD EPYC).", "r²SCAN+rVV10 single point, 7 runs: from 13 s (8 atoms, 224 k-points) to 2.4 min (24 atoms, 16 k-points, cell with vacuum) on 4 vCPUs, summing to 6.6 min.", "r²SCAN+rVV10 relaxation in a fixed cell, 3 runs (cell with vacuum): from 4.8 min (24 atoms, 12 k-points, 5 steps) to 6.0 min (32 atoms, 8 k-points, 8 steps) on 4 vCPUs (Intel Xeon), summing to 17 min.", "r²SCAN+rVV10 relaxation in a fixed cell, 3 runs (cell with vacuum): from 60 s (40 atoms, 12 k-points, 5 steps) to 3.5 min (48 atoms, 8 k-points, 15 steps) on 16 vCPUs, summing to 5.8 min.", "r²SCAN+rVV10 single point with band energies, 3 runs (cell with vacuum): from 80 s (40 atoms, 16 k-points, bands at 21 k-points) to 92 s (40 atoms, 24 k-points, bands at 21 k-points) on 16 vCPUs (AMD EPYC), summing to 4.3 min.", "r²SCAN+rVV10 single point with band energies, 2 runs (8 atoms, bands at 1 k-point): 15 s (72 k-points) and 17 s (120 k-points) on 4 vCPUs (AMD EPYC).", "HSE06 single point with band energies (8 atoms, 72 k-points, bands at 8 k-points): 25 s on 16 vCPUs (AMD EPYC).", "HSE06 single point, 3 runs (cell with vacuum): from 83 s (24 atoms, 10 k-points) to 2.1 min (32 atoms, 6 k-points) on 16 vCPUs (AMD EPYC), summing to 5.3 min.", "Together these used 9.0 vCPU-hours.", "These runs were for 4 cuts of its faces together."]}}